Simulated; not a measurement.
{"formula": "CuAlTeS", "space_group": "Cc", "property": "point defect", "of": {"defect": "Ho on Cu's site"}, "method": {"name": "r²SCAN supercell at one k-point, searched from several starting structures in PBEsol, corrected for its size, and set against HSE06's band edges, with the 4f electrons of Ho held in the core, as many as Ho³⁺ has", "program": "VASP 6.6.1, with our DFT code for the band edges and the permittivity, and pydefect 0.10.1 for the correction", "known_error": "This sort of defect wasn't checked systematically, but donors' levels deeper than 0.1 eV were 0.4 eV from measured ones on average, and anion vacancies' 0.6 eV; any level at which the 4f shell of Ho gains or loses an electron is missing, and so is any charge that needs one; formation energies were 0.5 eV off for Schottky and Frenkel pairs, nearly all in halides, and a like calculation of neutral oxygen vacancies was 0.8 eV off."}, "notes": ["Charges from +2 to −4 were calculated, in a supercell of 48 atoms whose images lie 10.5 Å apart. There, at one mean-value k-point, away from Γ, VASP relaxed 28 defect structures with PBEsol, and then, with r²SCAN, the best at each charge that the defect held. A relaxation stops, often at its first step in the second functional, once it is predicted to gain under 4 meV more in the first or 8 meV in the second, and that gain is counted. One that runs out of steps may have up to 50 meV left. The size correction (after Kumagai and Oba) uses a static permittivity of 9.3 to 9.8 by axis.", "The remaining notes are on the crystal's structure and ground state.", "r²SCAN puts Cu's and Ag's filled d levels too high, so such a compound's gap is typically 0.6 to 1.1 eV too narrow, and can close."], "caution": "Some of these results are doubtful; see the notes after them.", "structure": {"cell": {"a": 8.003, "b": 8.001, "c": 6.83, "beta": 124.73}, "sites": [["Cu", "4a", 0, 0.1511, 0], ["Al", "4a", 0.0449, 0.3941, 0.4986], ["Te", "4a", 0.148, 0.121, 0.7497], ["S", "4a", 0.15, 0.3788, 0.249]], "relaxed_in": "r²SCAN", "starting_structure": "a calculated one from the Open Quantum Materials Database"}, "values": {"host_band_gap_eV": 2.48, "stable_charges": [2, 1, 0, -2], "transition_levels": [{"charges": "+2/+1", "above_valence_band_eV": 1.16, "below_conduction_band_eV": 1.33}, {"charges": "+1/0", "above_valence_band_eV": 1.43, "below_conduction_band_eV": 1.05}, {"charges": "0/-2", "above_valence_band_eV": 2.3, "below_conduction_band_eV": 0.18}], "formation_energy_with_fermi_level_at_valence_band_top_eV": {"+2": 0.7, "+1": 1.85, "0": 3.29, "-1": 5.71, "-2": 7.88, "-3": 10.66, "-4": 13.84}, "formation_energy_with_fermi_level_in_mid_gap_eV": 3.09, "growth_for_these_energies": {"favours_the_defect": "most", "chemical_potentials_from_elements_at_0_K_eV": {"Ho": -3.85, "Cu": 0.0}, "in_equilibrium_with": ["the phases into which the crystal would decompose, in its place", "elemental Cu", "solid CuAlS₂ from the Materials Project", "solid CuAl₅S₈ from the Materials Project", "solid Ho₃AlS₆ (structure by analogy)"]}, "unpaired_electrons_outside_4f_shells": {"+2": 0, "+1": 1, "0": 0, "-2": 0}, "capture_of_a_carrier": {"charge_before": 2, "captures": "electron", "zero_phonon_line_eV": 1.33, "relaxation_energy_eV": 0.51, "mean_phonon_energy_meV": 24, "huang_rhys_factor": 21.1, "classical_barrier_to_nonradiative_capture_eV": 0.33, "emission_peak_if_radiative_eV": 0.82, "emission_width_at_300_K_eV": 0.4}}, "ground_state": {"method": "r²SCAN", "program": "our DFT code", "energy_above_hull_meV_per_atom": 45, "magnetic_order": "none"}, "notes_on_the_results": {"notes": ["Aligned by the mean electrostatic potential, HSE06's valence-band top lies 0.63 eV below r²SCAN's, and its conduction-band bottom 0.02 eV above r²SCAN's, whose gap is 1.83 eV with the supercell's settings. These values leave out spin–orbit coupling, which narrows the ground state's gap by 0.02 eV. Unless it is said below, a deep level stays put while those edges move, so its depth changes by that edge's shift.", "The level (0/−2) takes more than one electron at once (negative U), and there the charge −1 lies 0.13 eV higher.", "At a charge of +2, it has 2 S at 2.53 to 2.62 Å, 2 Te at 2.90 to 3.21 Å and 1 Cu at 3.04 Å, where Cu had 2 S at 2.31 Å and 2 Te at 2.59 Å, and lies 0.9 Å off the site. At a charge of +1, with one unpaired electron and 52% of the atoms' spin on one Ho, it has 2 S at 2.59 Å, 2 Te at 2.91 to 3.18 Å, 1 Al at 3.01 Å and 1 Cu at 3.13 Å, where Cu had 2 S at 2.31 Å and 2 Te at 2.59 Å, and lies 0.9 Å off the site. At a charge of 0, it has 2 S at 2.59 to 2.64 Å, 1 Al at 2.93 Å and 2 Te at 2.96 to 3.15 Å, where Cu had 2 S at 2.31 Å and 2 Te at 2.59 Å, and lies 0.9 Å off the site, and one S atom has moved 0.7 Å away from the defect's site. At a charge of −2, it has 2 S at 2.57 to 2.81 Å, 1 Cu at 2.78 Å, 2 Te at 2.93 to 2.98 Å and 1 Al at 3.08 Å, where Cu had 2 S at 2.31 Å and 2 Te at 2.59 Å, and lies 0.5 Å off the site, and one Cu atom has moved 1.0 Å towards the defect's site.", "These energies put the crystal 45 meV per atom above its competing phases of other formulas, so it is taken as level with them, which narrows the chemical potentials' range or fixes them.", "At a charge of +2 the defect can capture an electron from the conduction-band bottom, which frees 1.33 eV. The atoms then move, by 5.0 amu^½ Å in mass-weighted distance, and give 0.51 eV to phonons, so the emission peaks at 0.82 eV. Of that relaxation, 0.04 eV is the correction for the cell's size, mostly for the ions' polarisation beyond it. The motion and its forces are only those within the cell. By the forces that set off that motion, the phonons' mean energy is 24 meV, and so the Huang–Rhys factor is 21. That makes the band 0.26 eV wide at half its height in the cold, and 0.40 eV at 300 K. The two states' parabolas cross 0.33 eV up, which is the classical barrier to capture without light. Any error in HSE06's gap passes into these energies. Stiff modes rule the phonons' mean energy, so the Huang–Rhys factor is a lower bound. This isn't the light of a transition within Ho's own d or f shells, which wasn't calculated. In our tests in GaN, this method's emission peaks were 0.15 to 0.9 eV too low.", "At a charge of −4 at least one starting structure didn't settle, or rearranged the whole cell, and is left out. The 4f electrons of Ho are held in the core, so any band edge, level or trapping that they would bring is left out. That near the conduction-band bottom, and at so high a charge, (0/−2) may not lie in the gap at all, given the error of the correction for the cell's size.", "The size correction reaches 1.8 eV, so the energy at a charge of −4 is less sure. Only the nearest neighbours are listed, so longer bonds may be left out. HSE06 often makes so wide a gap too narrow, by a few tenths of an eV or, in the widest, by over 2 eV, so levels may lie further from one edge or both than is given, and one just inside the true gap may be missed. The edges' error also passes into the formation energies of charged states, and of those with a shallow or localised carrier."]}, "run_times": {"this_property": ["Our DFT code, r²SCAN single point (8 atoms, 60 k-points): 6 s on 4 vCPUs (AMD EPYC 9R45).", "Our DFT code, HSE06 single point with band energies (8 atoms, 60 k-points, bands at 2 k-points): 96 s on 16 vCPUs (Intel Xeon).", "Our DFT code, r²SCAN single point with band energies (8 atoms, 5×5×5 k-mesh, bands at 4 k-points): 8 s on 4 vCPUs (AMD EPYC 9R45).", "Our DFT code, r²SCAN DFPT Γ-point phonons, permittivity and Born charges with their ground state (8 atoms, 80 k-points, 288-point k-mesh for the density and further k-points of its own for the field's response): 86 s on 16 vCPUs (AMD EPYC).", "pydefect, finite-size charge corrections, 31 runs: 1 to 3 s each on 4 vCPUs (AMD EPYC), summing to 68 s.", "Its runs, timed or not, include those on the perfect crystal, and any on an element, but not those behind its hull of competing phases."]}}